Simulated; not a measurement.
{"formula": "RbNaTlSe2", "space_group": "C2/m", "property": "band gap", "method": {"name": "HSE06, without phonons or spin–orbit coupling, but for the values that name the coupling", "program": "dft", "known_error": "In our tests HSE06 closed several narrow gaps, of up to 0.3 eV, and an optical one of 0.75 eV. A zero can also be false where the real crystal has a lower symmetry."}, "notes": ["The calculation keeps the crystal's symmetry, so it could miss a gap that needs orbitals or charges to order, or atoms to pair."], "values": {"band_gap_eV": 0.0, "band_gap_with_spin_orbit_eV": 0.0}, "structure": {"cell": {"a": 13.862, "b": 5.323, "c": 9.433, "beta": 102.83}, "sites": [["Rb", "4i", 0.1583, 0, 0.1783], ["Na", "4i", 0.1568, 0, 0.5462], ["Tl", "4i", 0.4386, 0, 0.2811], ["Se", "4i", 0.0997, 0, 0.8118], ["Se", "4i", 0.3665, 0, 0.5614]], "relaxed_in": "r²SCAN+rVV10", "starting_structure": "a calculated one from the Alexandria database"}, "ground_state": {"method": "r²SCAN+rVV10", "program": "dft", "energy_above_hull_meV_per_atom": 70, "band_gap_eV": 0.0, "band_gap_with_spin_orbit_eV": 0.0, "magnetic_order": "none"}, "notes_on_the_results": {"notes": ["When HSE06 is made self-consistent with spin–orbit coupling, there is still no gap."]}, "run_times": {"this_property": ["HSE06 single point with band energies (10 atoms, 50 k-points, bands at 9 k-points): 56 s on 16 vCPUs (Intel Xeon).", "r²SCAN+SOC single point with band energies (10 atoms, 100 k-points, with a search for the band edges over many further k-points): 1.8 min on 16 vCPUs (Intel Xeon).", "HSE06+SOC single point with band energies (10 atoms, 50 k-points, bands at 5 k-points): 3.5 min on 32 vCPUs (Intel Xeon).", "r²SCAN single point (10 atoms, 30 k-points): 15 s on 4 vCPUs (Intel Xeon).", "r²SCAN single point (10 atoms, 288 k-points): 16 s on 16 vCPUs (Intel Xeon).", "r²SCAN single point with band energies (10 atoms, 162 k-points, bands at 236 k-points): 19 s on 16 vCPUs (Intel Xeon).", "Together these used 2.8 vCPU-hours."]}}